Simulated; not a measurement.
{"formula": "Sr2AgCuO4", "space_group": "P4/mmm", "property": "band gap", "method": {"name": "HSE06, without phonons or spin–orbit coupling", "program": "dft", "known_error": "In our tests HSE06 closed several narrow gaps, of up to 0.3 eV, and an optical one of 0.75 eV. A zero can also be false where the real crystal has a lower symmetry."}, "notes": ["The calculation keeps the crystal's symmetry, so it could miss a gap that needs orbitals or charges to order, or atoms to pair.", "The remaining notes are on the crystal's structure and ground state.", "r²SCAN binds monovalent Cu in oxides too weakly against divalent Cu and the metal, by about 0.1 eV for each Cu atom in our test against measurement. So it makes Cu₂O unstable against CuO and Cu, though the real one is stable."], "caution": "The crystal's structure or ground state is in some doubt; see the notes after the results.", "values": {"band_gap_eV": 0.0}, "structure": {"cell": {"a": 5.743, "c": 3.392}, "sites": [["Ag", "1a", 0, 0, 0], ["Sr", "2e", 0, 0.5, 0.5], ["Cu", "1c", 0.5, 0.5, 0], ["O", "4j", 0.2666, 0.2666, 0]], "relaxed_in": "r²SCAN", "starting_structure": "a calculated one, made by putting other elements into a structure from the Materials Project or the Crystallography Open Database and relaxing it with the learned potential PET-OMat"}, "ground_state": {"method": "r²SCAN", "program": "dft", "energy_above_hull_meV_per_atom": 11, "band_gap_eV": 0.0, "magnetic_order": "none"}, "notes_on_the_results": {"notes": ["The remaining notes are on the crystal's structure and ground state.", "The crystal's relaxation began in space group C2/m with 8 atoms in the primitive cell, and ended within 0.03 Å of the higher symmetry of space group P4/mmm.", "By the formula's charges, there are holes on its Cu, its Ag or its anions, which r²SCAN may spread too far. So the real crystal may have moments or a gap, as most other salts with such holes do in our calculations."]}, "run_times": {"this_property": ["HSE06 single point, 2 runs (8 atoms, 128 k-points): 27 to 35 s each on 16 vCPUs (AMD EPYC)."]}}